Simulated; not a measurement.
{"material": "amorphous Ta₄₈Hf₄₀Si₁₂ oxide", "nominal_atomic_percent": {"Hf": 12.35, "O": 69.14, "Si": 3.7, "Ta": 14.81}, "how_its_cells_were_made": "The learned potential PET-MAD-S 1.6 cooled 6 melts of about 99 atoms (starting temperature 4300 to 4500 K) at 94 to 99 K/ps, with its pressure corrected to DFT's, to 45% of their starting temperature, and then to 300 K in a few ps. VASP, in r²SCAN+rVV10 without spin, then relaxed each glass's atoms and volume at 0 K. Springs kept the hot anions from pairing. So fast a quench leaves more disorder than a real glass has, and the composition may really crystallise or unmix.", "cell": "Number 4 of 6. One cell's values scatter about the glass's.", "atoms_in_the_cell": {"Hf": 12, "O": 67, "Si": 4, "Ta": 14}, "structure": {"method": "A learned potential's quench, last relaxed in r²SCAN+rVV10 by our DFT code.", "cubic_cell_side_angstrom": 10.833, "positions_angstrom": {"Hf": [[6.73, 1.68, 5.93], [9.7, 1.43, 2.93], [9.0, 4.21, 5.85], [3.32, 0.6, 10.5], [6.59, 10.53, 3.45], [10.72, 9.61, 4.55], [2.19, 4.07, 2.32], [3.16, 7.78, 0.14], [7.13, 3.85, 3.36], [1.39, 4.57, 6.38], [7.89, 0.1, 0.41], [4.33, 1.8, 2.66]], "O": [[6.34, 6.58, 2.28], [1.11, 4.81, 3.96], [5.58, 6.12, 7.99], [2.07, 5.44, 0.7], [6.35, 8.53, 4.27], [7.76, 0.98, 2.31], [8.1, 0.26, 9.12], [10.47, 5.6, 5.89], [3.1, 2.92, 3.64], [8.35, 4.13, 1.79], [9.49, 9.43, 0.25], [2.82, 0.42, 1.68], [4.63, 10.65, 3.31], [7.28, 6.62, 6.14], [6.75, 9.31, 7.45], [7.92, 6.88, 0.36], [8.68, 5.33, 4.13], [8.72, 1.84, 6.82], [8.96, 8.61, 8.53], [0.4, 7.71, 4.1], [3.19, 6.11, 9.37], [4.61, 3.94, 6.9], [5.75, 3.33, 1.92], [1.73, 10.24, 3.97], [7.07, 9.46, 1.76], [5.13, 0.96, 0.71], [9.65, 1.13, 0.79], [10.17, 6.52, 9.98], [3.52, 8.31, 4.19], [10.75, 4.29, 10.78], [8.33, 4.29, 7.69], [1.5, 9.4, 6.52], [6.04, 1.89, 3.96], [5.29, 4.55, 10.06], [7.36, 10.7, 5.26], [5.15, 7.11, 10.43], [7.12, 2.11, 10.51], [0.34, 0.77, 7.33], [4.54, 8.21, 1.83], [4.0, 8.52, 7.38], [2.16, 6.39, 6.54], [1.54, 1.54, 10.3], [5.75, 5.18, 4.17], [4.24, 2.15, 9.41], [1.13, 4.62, 8.36], [4.5, 6.61, 5.5], [6.87, 9.24, 10.17], [4.79, 1.09, 6.2], [10.73, 3.12, 6.11], [8.16, 4.29, 10.03], [6.42, 2.24, 7.87], [6.94, 3.77, 5.61], [9.16, 8.71, 5.55], [9.86, 2.3, 9.24], [10.23, 6.02, 1.98], [9.84, 10.25, 2.98], [1.99, 8.5, 1.62], [0.45, 2.67, 2.02], [2.4, 2.78, 6.68], [2.82, 0.44, 8.17], [1.38, 7.63, 9.94], [10.37, 0.85, 4.91], [3.5, 5.7, 2.81], [0.69, 9.83, 9.04], [3.49, 2.94, 1.03], [8.7, 2.71, 4.19], [3.54, 9.52, 10.29]], "Si": [[7.63, 9.58, 8.76], [4.79, 5.91, 9.34], [1.44, 10.51, 7.76], [10.27, 1.59, 6.33]], "Ta": [[1.17, 5.67, 9.9], [9.01, 5.3, 0.49], [7.38, 8.47, 5.85], [2.94, 8.02, 6.11], [5.73, 5.32, 6.22], [6.42, 7.86, 0.9], [10.36, 8.53, 9.8], [4.77, 6.8, 3.47], [10.49, 6.03, 3.83], [5.4, 2.88, 0.1], [0.03, 2.34, 0.03], [3.94, 2.14, 7.44], [2.94, 9.64, 2.76], [8.07, 2.76, 8.77]]}}, "density": {"method": "The volume that VASP's r²SCAN+rVV10 gave after the learned potential's quench.", "known_error": "It was 4% from the measured density (root mean square) in 45 oxide glasses and dense films.", "g_per_cm3": 7.65}, "thermal_conductivity": {"method": "Calculated by the harmonic theory of Allen and Feldman, in r²SCAN+rVV10 without spin, by our plane-wave PAW DFT code. That relaxed the cell's atoms again at its volume, to 0.003 eV/Å, and found its force constants by perturbation theory, at 500 eV and Γ. They were interpolated to 4×4×4 wavevectors, with the long-ranged forces of the Born charges. A mode's diffusivity sums its couplings to the others by the heat flux, and we gave that sum's delta function a Gaussian's standard deviation of 1.2 meV, which is four spacings of the lower half of the modes. The modes have Bose–Einstein statistics, and the structure is frozen at every temperature. Anharmonicity, the long free paths of sound waves, any electrons' heat and a film's interfaces are left out.", "known_error": "It usually reads low, and it failed its check on films. For about 55 bulk oxide glasses at room temperature, it gave a median 0.8 of the measured value, and 0.65 to 1.1 for eight in ten. About a quarter of those were measured as diffusivities, which we multiplied by our own heat capacities. For 19 oxide and nitride films the median was 0.8 too, but that range was 0.5 to 1.6, and it predicted the changes between one laboratory's films no better than assuming none. In–Zn and In–Ga–Zn oxides read 0.45 to 0.75, and no oxide of Hf or Zr could be checked. Other temperatures are nearly unchecked, and the cold values can be much lower still, as Si₃N₄'s was at 100 K.", "at_300_k_w_per_m_k": 0.695, "along_x_y_and_z_at_300_k_w_per_m_k": [0.696, 0.684, 0.705], "by_temperature_w_per_m_k": {"100 K": 0.362, "150 K": 0.485, "200 K": 0.575, "250 K": 0.643, "300 K": 0.695, "400 K": 0.764, "500 K": 0.805, "600 K": 0.831}}, "dielectric_response": {"method": "Perturbation theory in r²SCAN+rVV10 by our DFT code, on a shifted 2×2×2 mesh, with the ions' part from the harmonic modes at Γ. One soft mode can dominate that part in a cell.", "known_error": "These weren't themselves checked against measurements. In 356 oxide cells both constants were a median 2% above those of a method in VASP, whose static constant erred by about 25% against measured oxides. That one was 1.6 to 1.8 times too high for five of nine films with much La or Zr, and only 0.4 to 0.6 of the four highest measured constants, those of Nb₂O₅, SrTa₂O₆, LaLuO₃ and a bismuth borate.", "electronic_dielectric_constant": 4.0, "static_dielectric_constant": 15.6, "mean_born_charges_e": {"Hf": 5.05, "O": -2.32, "Si": 3.9, "Ta": 5.66}}, "run_times": ["r²SCAN+rVV10 relaxation, perturbation theory with a field and Allen–Feldman sums in our DFT code (97 atoms): 558 s on 16 vCPUs (AMD EPYC)."]}